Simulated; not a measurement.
{"formula": "CaZr(PO4)2", "space_group": "C2/m", "property": "orbital make-up of the electronic states", "method": {"name": "r²SCAN, with Löwdin's projections of the states", "program": "our DFT code", "known_error": "In our tests on 61 crystals, our DFT code and VASP agreed within 0.05 eV on a centre and 1 point on a share nine times in ten, but another choice of orbitals often changes a share by 10 to 60% of itself, and typically moves a centre by 0.1 eV, or by 0.3 for an early metal's d and 0.7 for a metal's p."}, "notes": ["Our DFT code projects the states on free atoms' orbitals, made orthogonal by Löwdin's method, and our own script averages over energy, so counts and shares are approximate.", "A shell's centre is the mean energy of the middle 80% of its filled states, over all its element's atoms, and its marks are the means around their 10% and 90% points. Its count includes its share of the bonds, so a formally empty shell has one too.", "What a shell has below the lowest energy that is counted, as in the 2s bands of N, O and F, is left out, so its count can be short.", "Energies are from the valence-band top, and states are counted down to −12 eV. A shell may have gaps between its marks, so its centre is a mean and needn't be a level. Weight in a distant band can pull a mark far out, and the centre too.", "The shares of the highest filled and the lowest empty state are means over any states that are degenerate with them. Those within 0.3 eV can differ, since a flatter band nearby can outweigh that state.", "The rest of the states lies in shells that aren't named, such as most elements' outer s, or in no orbital, as between the atoms. Most metals' empty p shells aren't projected on, so their neighbours' counts and shares take in part of that weight.", "The empty d shell of Ca is projected on for the shares, and not for the counts.", "The d shell of Ca is wide enough to take in part of the neighbours' states, so its weight in the filled states can be too high.", "The remaining notes are on the crystal's structure and ground state.", "The gap in r²SCAN is typically 20 to 30% too narrow, by our tests."], "caution": "The crystal's structure or ground state is in some doubt; see the notes after the results.", "structure": {"cell": {"a": 8.202, "b": 5.353, "c": 7.196, "beta": 90.29}, "sites": [["Ca", "2a", 0, 0, 0], ["Zr", "2c", 0, 0, 0.5], ["P", "4i", 0.3578, 0, 0.7379], ["O", "4i", 0.2404, 0, 0.5706], ["O", "4i", 0.2755, 0, 0.923], ["O", "8j", 0.033, 0.2628, 0.2831]], "relaxed_in": "r²SCAN", "starting_structure": "a calculated one from the Open Quantum Materials Database"}, "values": {"filled_shells": {"Zr 4d": {"electrons_per_atom": 1.7, "centre_eV": -4.21, "lower_mark_eV": -7.5, "upper_mark_eV": -1.3}, "P 3p": {"electrons_per_atom": 1.0, "centre_eV": -5.03, "lower_mark_eV": -6.2, "upper_mark_eV": -2.4}, "O 2p": {"electrons_per_atom": 5.0, "centre_eV": -2.8, "lower_mark_eV": -6.1, "upper_mark_eV": -0.6}}, "shares_within_0.3_eV_of_the_valence_band_top_percent": {"O 2p": 96, "P 3p": 1, "Zr 4d": 1, "the rest": 2}, "shares_within_0.3_eV_of_the_conduction_band_bottom_percent": {"Zr 4d": 82, "O 2p": 8, "Ca 3d": 2, "P 3p": 2, "the rest": 6}, "shares_of_the_highest_filled_state_percent": {"O 2p": 97, "P 3p": 1, "the rest": 2}, "shares_of_the_lowest_empty_state_percent": {"Zr 4d": 80, "O 2p": 6, "Ca 3d": 5, "P 3p": 1, "the rest": 8}}, "ground_state": {"method": "r²SCAN", "program": "our DFT code", "energy_above_hull_meV_per_atom": 42, "magnetic_order": "none"}, "notes_on_the_results": {"notes": ["The remaining notes are on the crystal's structure and ground state.", "The crystal lies 42 meV per atom above another structure of this formula, one from the Materials Project in space group Pnma."]}, "run_times": {"this_property": ["Our DFT code, r²SCAN single point with density of states, 2 runs (12 atoms, 144 k-points, 1,352-point k-mesh for the density of states): 19 to 22 s each on 16 vCPUs (AMD EPYC).", "Of these, the runs added for the analysis of the shells (methods run: r²SCAN) used 5.1 vCPU-minutes.", "Of these, the runs added for the analysis of the band edges (methods run: r²SCAN) used 5.9 vCPU-minutes.", "A calculation may also rest on runs that weren't added for it."]}}